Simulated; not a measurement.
{"formula": "Bi4Se3S3", "space_group": "Pmc2_1", "property": "Seebeck coefficient against doping and temperature", "of": {"carriers": "electrons"}, "method": {"name": "Boltzmann equation at a constant relaxation time, on HSE06's bands with spin–orbit coupling, as our own script fitted them to its levels and r²SCAN's", "program": "The DFT code and BoltzTraP2 26.3.1", "known_error": "In our tests on 16 doped crystals with gaps under 1 eV in r²SCAN, it missed 66 measured coefficients by 20 μV/K in the median, and nine in ten by under 70. Our checks add no k-points between the lines that a note describes, so a value can occasionally be off by several times what they show, above all where many bands cross near an edge, as in a supercell."}, "notes": ["Each mass is that of one parabolic band with as many electrons and the same conductivity or Seebeck coefficient. Those are of the electrons alone, and count the undoped crystal's own among them.", "The values without an axis are for grains of all orientations side by side.", "While one sign of carrier conducts, the coefficient depends on how the relaxation time changes with energy, and not on its length. The second set of values has scattering in proportion to the density of states, which in doped crystals missed measurements by more, nearly always falling short, and sometimes had the wrong sign.", "The highest power factor is sought among the dopings of 10¹⁷ to 10²¹ per cm³ that give the coefficient the carriers' own sign, and leave the Fermi level within 0.5 eV of the gap.", "Doping only moves the Fermi level in the static crystal's bands, which is crude at 10²¹ per cm³. Phonon drag and polarons are left out, and whether the crystal can be so doped or so heated isn't calculated.", "The remaining notes are on the crystal's structure and ground state.", "Without spin–orbit coupling, the gap in r²SCAN+rVV10 of a compound of Pb, Bi or Po can be far wider than the real one, as it is in PbTe and Bi₂Te₃.", "With spin–orbit coupling a gap in r²SCAN+rVV10 is usually too narrow, so it needn't be nearer the real one than the gap without."], "caution": "Some of these results are doubtful; see the notes after them.", "structure": {"cell": {"a": 4.062, "b": 11.312, "c": 11.572}, "sites": [["Bi", "2a", 0, 0.0877, 0], ["Bi", "2a", 0, 0.2911, 0.3265], ["Bi", "2b", 0.5, 0.2114, 0.6505], ["Bi", "2b", 0.5, 0.4215, 0.9702], ["Se", "2a", 0, 0.0469, 0.7099], ["Se", "2a", 0, 0.3846, 0.5433], ["Se", "2b", 0.5, 0.1177, 0.4337], ["S", "2a", 0, 0.3075, 0.8651], ["S", "2b", 0.5, 0.1991, 0.1063], ["S", "2b", 0.5, 0.4456, 0.2738]], "relaxed_in": "r²SCAN+rVV10", "starting_structure": "a calculated one from the Materials Project"}, "values": {"net_doping_per_cm3": [1e+18, 1e+19, 1e+20, 1e+21], "seebeck_coefficient_microvolt_per_K": {"300 K": [-497, -301, -119, -20], "600 K": [-572, -374, -181, -45], "900 K": [-599, -419, -224, -71]}, "seebeck_coefficient_with_scattering_by_density_of_states_microvolt_per_K": {"300 K": [-439, -251, -95, 4], "600 K": [-531, -334, -145, -1], "900 K": [-563, -375, -181, -18]}, "seebeck_coefficient_by_axis_microvolt_per_K": {"a": {"300 K": [-512, -317, -139, -27], "600 K": [-598, -400, -207, -53], "900 K": [-623, -444, -248, -79]}, "b": {"300 K": [-486, -290, -109, -32], "600 K": [-560, -363, -171, -64], "900 K": [-586, -414, -223, -88]}, "c": {"300 K": [-492, -295, -106, 18], "600 K": [-552, -354, -157, 12], "900 K": [-573, -387, -189, -17]}}, "conductivity_over_relaxation_time_1e18_per_ohm_m_s": {"300 K": [0.045, 0.45, 4.1, 22], "600 K": [0.039, 0.39, 3.6, 21], "900 K": [0.034, 0.33, 3.1, 20]}, "conductivity_over_relaxation_time_by_axis_1e18_per_ohm_m_s": {"a": {"300 K": [0.045, 0.45, 4.6, 40], "600 K": [0.046, 0.46, 4.6, 38], "900 K": [0.046, 0.44, 4.4, 35]}, "b": {"300 K": [0.036, 0.36, 3.1, 15], "600 K": [0.028, 0.28, 2.5, 15], "900 K": [0.024, 0.23, 2.1, 14]}, "c": {"300 K": [0.055, 0.54, 4.8, 11], "600 K": [0.042, 0.42, 3.8, 11], "900 K": [0.033, 0.32, 2.9, 10]}}, "undoped_seebeck_coefficient_microvolt_per_K": {"600 K": -350, "900 K": -290}, "undoped_seebeck_coefficient_with_scattering_by_density_of_states_microvolt_per_K": {"600 K": -527, "900 K": -453}, "undoped_seebeck_coefficient_by_axis_microvolt_per_K": {"a": {"600 K": -329, "900 K": -302}, "b": {"600 K": -128, "900 K": -145}, "c": {"600 K": -579, "900 K": -408}}, "undoped_conductivity_over_relaxation_time_1e18_per_ohm_m_s": {"600 K": 0.00012, "900 K": 0.0075}, "undoped_conductivity_over_relaxation_time_by_axis_1e18_per_ohm_m_s": {"a": {"600 K": 0.00014, "900 K": 0.01}, "b": {"600 K": 0.0001, "900 K": 0.006}, "c": {"600 K": 0.00011, "900 K": 0.0065}}, "undoped_carriers_of_each_sign_per_cm3": {"600 K": 2000000000000000.0, "900 K": 1.6e+17}, "fermi_level_above_the_conduction_band_bottom_eV": {"300 K": [-0.08, -0.02, 0.07, 0.32], "600 K": [-0.22, -0.1, 0.04, 0.31], "900 K": [-0.38, -0.21, -0.01, 0.29]}, "conductivity_mass_in_electron_masses": {"300 K": [0.62, 0.63, 0.68, 1.3], "600 K": [0.72, 0.73, 0.77, 1.3], "900 K": [0.85, 0.85, 0.9, 1.4]}, "seebeck_mass_in_electron_masses": {"300 K": [1.0, 1.0, 0.96, 0.68], "600 K": [0.92, 0.92, 0.88, 0.75], "900 K": [0.87, 0.87, 0.85, 0.81]}, "highest_power_factor_over_relaxation_time_1e10_W_per_m_K2_s": {"300 K": 6.3, "600 K": 12, "900 K": 17}, "doping_at_that_power_factor_per_cm3": {"300 K": 6e+19, "600 K": 1e+20, "900 K": 2e+20}, "seebeck_coefficient_at_that_power_factor_microvolt_per_K": {"300 K": -159, "600 K": -172, "900 K": -172}, "gap_of_these_bands_eV": 1.11}, "ground_state": {"method": "r²SCAN+rVV10", "program": "dft", "energy_above_hull_meV_per_atom": 11, "magnetic_order": "none"}, "notes_on_the_results": {"notes": ["The bands are r²SCAN's, corrected by a fit to HSE06's own levels at 34 k-points. Near the edges the fit misses a point that is left out of it by about 4 meV, on average.", "The bands have a gap of 1.11 eV, against a gap of 0.88 eV in r²SCAN with spin–orbit coupling.", "Within 0.3 eV of their bottom, the conduction bands have minima at a point near k = (0.08, 0, 0) (2 valleys, in one spin–orbit branch), at a point near k = (0, 0.19, 0) (2 valleys, 0.01 eV higher) and at the zone-boundary point k = (0, 0.5, 0.5) (one valley, in one spin–orbit branch, 0.22 eV higher). Here k is in the reciprocal axes of the conventional cell. Valleys with a barrier of under 15 meV between them count as one. Where the coupling parts the spins, a valley that is named for a point may lie beside it. Where two bands cross, the interpolation can make the crossing look like a valley.", "The sums count the calculated bands' states within 1.2 eV of the band edges, with BoltzTraP2's limit on the Fermi function's argument (fd._FD_XMAX) set to 60. For the second set, our script finds the mean squared velocity at each energy in bins of 0.005 meV, on up to eight randomly shifted k-meshes.", "BoltzTraP2 interpolated the bands from 666 k-points that symmetry leaves distinct, and misses further points near the edges by about 2 meV. The crystal's lattice planes lie up to 11.6 Å apart, so each k-point near a band edge was put on a line of 16 across the zone, at right angles to those planes. As a check, the sums were repeated with lines of half as many, and with a Fourier series that is smoother from one line to the next, each time with other random shifts. That changes the given tables of Seebeck coefficients and conductivities by 1% or less, with a coefficient's size taken as at least 86 μV/K and at most 500.", "The undoped crystal's own electrons and holes change the coefficient by 10 μV/K or more up to 10¹⁸ per cm³ at 900 K, and the second set's often at heavier doping and lower temperature too. Those values hang on the gap, and on giving electrons and holes the same relaxation time.", "The undoped values hang on the gap, and the coefficient above all on the assumption that electrons and holes have the same relaxation time. At 600 K they hold only for a perfect crystal, since a real one's defects can outnumber so few carriers. At 300 K so few carriers cross the gap that they aren't given."]}, "run_times": {"this_property": ["r²SCAN single point, 2 runs (20 atoms): 25 s (20 k-points) and 49 s (84 k-points) on 4 vCPUs (AMD EPYC).", "r²SCAN single point with band energies, 2 runs (20 atoms, 20 k-points): 19 s (bands at 18 k-points) and 28 s (bands at 59 k-points) on 16 vCPUs (AMD EPYC).", "r²SCAN single point with band energies (20 atoms, 20 k-points, bands at 7 k-points): 31 s on 4 vCPUs (AMD EPYC).", "r²SCAN+SOC single point with band energies, 6 runs (20 atoms, 20 k-points): from 32 s (bands at 4 k-points) to 95 s (bands at 43 k-points) on 16 vCPUs (AMD EPYC), summing to 7.5 min.", "Gaussian-process model of a hybrid's correction to the bands, 3 runs: 2 s each on 4 vCPUs (AMD EPYC), summing to 6 s.", "HSE06+SOC single point with band energies, 4 runs (20 atoms, 6 k-points, light settings): from 2.1 min (bands at 6 k-points) to 8.1 min (bands at 9 k-points) on 32 vCPUs, summing to 18 min.", "r²SCAN+SOC single point with band energies, 9 runs (20 atoms, 20 k-points): from 1.9 min to 6.0 min (both of those: bands at 56 k-points) on 16 vCPUs (Intel Xeon), summing to 31 min.", "BoltzTraP2, band interpolation and Boltzmann transport, 3 runs (20 atoms, 40 bands): from 25 s (352 irreducible k-points) to 34 s (666 irreducible k-points) on 4 vCPUs (AMD EPYC), summing to 89 s.", "BoltzTraP2, band interpolation and search for valleys (20 atoms, 40 bands, 167 irreducible k-points): 3 s on 4 vCPUs (AMD EPYC).", "Together these used 20 vCPU-hours."]}}